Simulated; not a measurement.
{"formula": "Cu2ZnGeS4", "space_group": "Pmn2_1", "property": "spin–orbit splittings at the band edges", "method": {"name": "r²SCAN with spin–orbit coupling", "program": "dft", "known_error": "In our tests on 11 semiconductors with no atom heavier than tellurium, r²SCAN's split-off energies were typically 5% under the measured ones (in Carrier and Wei, arXiv:cond-mat/0403409), while its gaps are usually too narrow, and its spin splittings have had only one test against measurement (Sakano et al., arXiv:1205.3005)."}, "notes": ["The bands, and so the gap, were made self-consistent with spin–orbit coupling, with no atom moved.", "The remaining notes are on the crystal's structure and ground state.", "A real form can lie above another if it is made at high pressure or temperature. DFT can also misrank two forms, as r²SCAN puts rutile above anatase, and hcp Co above bcc.", "r²SCAN puts Cu's and Ag's filled d levels too high, so such a compound's gap is typically 0.6 to 1.1 eV too narrow, and can close."], "caution": "Some of these results are doubtful; see the notes after them.", "structure": {"cell": {"a": 7.414, "b": 6.48, "c": 6.171}, "sites": [["Cu", "4b", 0.2493, 0.1699, 0], ["Zn", "2a", 0, 0.3437, 0.4921], ["Ge", "2a", 0, 0.6671, 0.9923], ["S", "2a", 0, 0.3409, 0.872], ["S", "2a", 0, 0.6781, 0.3569], ["S", "4b", 0.244, 0.8378, 0.8684]], "relaxed_in": "r²SCAN", "starting_structure": "a calculated one from the Materials Project"}, "values": {"r²SCAN_gap_without_the_coupling_eV": 0.91, "r²SCAN_gap_with_the_coupling_eV": 0.9, "valence_top_at": "Γ", "conduction_bottom_at": "Γ", "valence_spin_splitting_meV": 1, "valence_spin_splitting_coefficient_α_eV_Å": "under 0.05", "conduction_spin_splitting_meV": 0, "conduction_spin_splitting_coefficient_α_eV_Å": 0.05}, "measured": ["Measured: band gap 2.0 eV (orthorhombic).", "Measured: band gap 2.07 eV (10 K, polarized absorption).", "Measured: band gap 2.14 eV (wurtz-stannite, indirect, E parallel to b, extrapolated to 0 K, polarised optical absorption)."], "ground_state": {"method": "r²SCAN", "program": "dft", "energy_above_hull_meV_per_atom": 6, "magnetic_order": "none"}, "notes_on_the_results": {"notes": ["r²SCAN's gap with the coupling, 0.90 eV, is well under HSE06's with spin–orbit coupling, 1.77, which can make the spin splittings many times too large.", "Without the coupling, neither edge is a threefold level that lies clear of the other bands, so no split-off energy is given.", "Spins at the valence edge: the band's two branches lie within 1 meV of each other. Near Γ they have no splitting that is linear in k, or one with a coefficient under 0.05 eV Å.", "Spins at the conduction edge: the band's two branches lie within 1 meV of each other. Near Γ they part by 2αk, with a linear coefficient α of 0.05 eV Å along [1 0 0] and next to nothing across it. The spins keep mostly to one axis, along [0 1 0]. Their component along it makes up 91% of their squared length, with each direction of k weighted by its splitting squared.", "The remaining notes are on the crystal's structure and ground state.", "The crystal lies 6 meV per atom above another structure of this formula, one from our own calculations in space group I-4."]}, "run_times": {"this_property": ["r²SCAN+SOC single point with band energies (16 atoms, 54 k-points, with a search for the band edges): 4.7 min on 16 vCPUs (AMD EPYC)."]}}